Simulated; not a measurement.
{"formula": "AsF5", "space_group": "I4/m", "property": "band gap", "method": {"name": "HSE06, without phonons or spin–orbit coupling, but for the values that name the coupling", "program": "dft"}, "notes": ["HSE06's band edges were sought on its k-mesh, at points where the ground state's bands lie at or near their edges, and where its own levels pointed to a narrower gap. So a place that symmetry doesn't fix is usually taken from those bands, and is only rough.", "Coordinates of k are in the reciprocal axes of the conventional cell."], "values": {"band_gap_eV": 6.72, "gap_type": "indirect", "valence_top_at": "near k = (0.71, 0.29, 0)", "conduction_bottom_at": "Γ", "least_direct_gap_eV": 6.95, "least_direct_gap_at": "Γ", "band_gap_with_spin_orbit_eV": 6.72}, "structure": {"cell": {"a": 6.21, "c": 3.782}, "sites": [["As", "2a", 0, 0, 0], ["F", "2b", 0, 0, 0.5], ["F", "8h", 0.0713, 0.2632, 0]], "relaxed_in": "r²SCAN+rVV10", "starting_structure": "a calculated one from the Alexandria database"}, "ground_state": {"method": "r²SCAN+rVV10", "program": "dft", "energy_above_hull_meV_per_atom": 25, "band_gap_eV": 5.08, "magnetic_order": "none"}, "notes_on_the_results": {"notes": ["Spin–orbit coupling doesn't change the gap in r²SCAN on this structure, and so is taken not to change HSE06's.", "The remaining notes are on the crystal's structure and ground state.", "The crystal lies 25 meV per atom above another structure of this formula, a measured one (COD 1540289) in space group P6_3/mmc, made of separate AsF₅ molecules."], "on_the_method": {"known_error": "In our tests on 19 halides to which it gave over 6 eV, HSE06 was 2 eV narrower than the measured gap on average."}}, "run_times": {"this_property": ["HSE06 single point with band energies (6 atoms, 81 k-points, bands at 5 k-points): 7 s on 16 vCPUs (Intel Xeon).", "r²SCAN single point, 2 runs (6 atoms): 4 s (160 k-points) and 8 s (500 k-points) on 4 vCPUs (Intel Xeon).", "r²SCAN single point with band energies, 2 runs (6 atoms, 160 k-points): 5 s (bands at 16 k-points) and 9 s (bands at 113 k-points) on 4 vCPUs (Intel Xeon).", "r²SCAN+SOC single point with band energies (6 atoms, 160 k-points, with a search for the band edges over many further k-points): 7 s on 16 vCPUs (Intel Xeon).", "Together these used 5.5 vCPU-minutes.", "Of these, the runs added for a study of the band edges with spin–orbit coupling (methods run: r²SCAN, r²SCAN+SOC) used 3.6 vCPU-minutes.", "A calculation may also rest on runs that weren't added for it."]}}